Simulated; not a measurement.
{"material": "HfGe on Cd₂SeTe(110)", "family": "metallic compounds on III–V and II–VI semiconductors", "design": {"semiconductor": "Cd2SeTe", "face": "(110)", "contact": "HfGe"}, "name": "HfGe on Cd₂SeTe(110)", "semiconductor": "Cd2SeTe", "semiconductor_face": "(110)", "contact": "HfGe", "contact_structure": "FeB type", "contact_space_group": "Pnma", "spin": "none, so any magnetic order is left out", "terminating_element": null, "segregated_element": null, "method": "Periodic cells of alternating semiconductor and contact, each with two interfaces and its own orientation of the contact, which takes the strain. The learned potential PET-MAD chose each cell's endings and arrangement. Our DFT code then relaxed all but the semiconductor's middle in r²SCAN (PAW, 480 eV). A barrier joins r²SCAN's Fermi level to the bulk's HSE06 band edges through the electrostatic potential in that middle, with spin–orbit coupling in the valence edge. It and the interface energy are means of the cell's two interfaces. The interface energy is against the bulk semiconductor and the strained contact, whose strain energy is the learned potential's, at the chemical potentials given, which are in the middle of any range that is left free, and against the pure element for any added atoms. That with no reservoir has each cell at the potentials that favour it least, of those that the two crystals allow with the difference between the two mixed elements held as given. A relaxation has settled once its forces are under 0.12 eV/Å and the next step promises under 0.03 eV, or once they are under 0.35 eV/Å and two steps have gained under 0.03 eV.", "check_against_measurements": {"summary": "This method failed its comparison with measurements on such contacts. Against 47 published barriers of cleanly laid contacts on III–V crystals, nearly all pure metals and two on an antimony-covered face, it was 0.30 eV off (root mean square), and 0.19 eV too low on average. The difference between two contacts on one crystal was 0.22 eV off, which is worse than the 0.17 eV of predicting none, though the difference between two semiconductors under one metal did beat that. These compounds, the ordered alloys and interface energies are unchecked. So these values are this method's, and aren't known to be a real contact's.", "properties": {}}, "notes": ["every interface is clean and at 0 K; the search lets the outer 3 to 4 Å of each crystal mix, which for a reactive metal can take up most or all of the contact, as that may be only 11 Å thick", "the search is short and can miss the lowest arrangement, and the barriers have no image lowering or band bending", "the k-mesh is shifted to leave out the zone's centre, so states at a band's very edge aren't sampled; a negative barrier means that the Fermi level lies in the band, and its size is rough", "VASP supplied the band edges' small steps from the k-mesh to the true extrema, and the spin–orbit shift", "the two mixed elements' chemical potentials differ as the energies of formation of CdSe and CdTe do, or as nearly as the contact allows", "Cd₂SeTe is an ordered crystal, which stands for the alloy with equal parts", "a parent compound's calculated gap is 0.2 to 0.4 eV too narrow, so this crystal's is probably narrower than the real alloy's", "the comparison with measurements above has no II–VI crystal; in a separate one, electron barriers on ZnS, ZnTe and CdTe were nearly 0.4 eV too low"], "caution": "Some of these results are doubtful; see the notes after them.", "electron_barrier_eV": -0.24, "hole_barrier_eV": 1.34, "hse06_band_gap_eV": 1.1, "interface_energy_J_per_m2": 0.64, "interface_energy_with_no_reservoir_J_per_m2": 1.31, "values_are": "means over the cells", "cells_without_a_result": 0, "barrier_standard_error_eV": 0.11, "barrier_standard_error_is": "from the difference between a cell's two interfaces", "chemical_potentials_against_the_elements_eV": {"Cd": -0.55, "Se": -0.95, "Te": -0.55, "Hf": -0.69, "Ge": -0.69}, "cells": [{"contact_face": "(100)", "contact_strains_percent": [3.2, -0.8], "area_angstrom2": 85.4, "formula": "Cd33Ge32Hf39Se19Te18", "electron_barrier_eV": -0.44, "hole_barrier_eV": 1.53, "interface_energy_J_per_m2": 0.72, "k_mesh": [4, 2, 1], "largest_force_eV_per_angstrom": 0.101, "relaxation_settled": true, "thickest_mixed_layer_angstrom": 0.0, "contact_atoms": 71, "contact_atoms_over_3.6_angstrom_from_the_semiconductors": 54, "structure_from_the_learned_potential": {"lattice_angstrom": [[4.501, 6.324, 0.0], [-9.002, 6.324, 0.0], [-4.528, 1.803, 41.507]], "species": ["Ge", "Ge", "Ge", "Ge", "Ge", "Ge", "Ge", "Ge", "Hf", "Hf", "Hf", "Hf", "Hf", "Hf", "Hf", "Se", "Se", "Cd", "Cd", "Cd", "Se", "Te", "Te", "Te", "Te", "Te", "Cd", "Cd", "Cd", "Se", "Cd", "Se", "Cd", "Se", "Cd", "Cd", "Te", "Cd", "Te", "Cd", "Te", "Se", "Cd", "Se", "Cd", "Se", "Cd", "Cd", "Te", "Cd", "Te", "Cd", "Te", "Se", "Cd", "Se", "Cd", "Se", "Cd", "Cd", "Te", "Cd", "Te", "Cd", "Te", "Se", "Cd", "Se", "Cd", "Se", "Cd", "Cd", "Cd", "Cd", "Te", "Te", "Te", "Cd", "Se", "Te", "Se", "Cd", "Cd", "Se", "Se", "Hf", "Hf", "Hf", "Hf", "Hf", "Hf", "Hf", "Hf", "Ge", "Ge", "Ge", "Ge", "Ge", "Ge", "Ge", "Ge", "Hf", "Hf", "Hf", "Hf", "Hf", "Hf", "Hf", "Hf", "Ge", "Ge", "Ge", "Ge", "Ge", "Ge", "Ge", "Ge", "Hf", "Hf", "Hf", "Hf", "Hf", "Hf", "Hf", "Hf", "Ge", "Ge", "Ge", "Ge", "Ge", "Ge", "Ge", "Ge", "Hf", "Hf", "Hf", "Hf", "Hf", "Hf", "Hf", "Hf"], "cartesian_positions_angstrom": [[-0.487, 3.414, -15.925], [-5.058, 6.333, -15.86], [-2.766, 9.669, -15.847], [1.706, 6.397, -15.861], [2.094, 3.797, -15.298], [-0.118, 0.68, -15.179], [-2.367, 7.142, -15.131], [-4.79, 3.756, -15.104], [-2.535, 2.411, -14.559], [-4.824, 8.633, -14.458], [-0.323, 5.582, -14.137], [-7.069, 5.455, -13.999], [-3.658, 5.494, -13.45], [3.067, 5.452, -13.419], [0.594, 2.635, -13.382], [-1.767, 3.855, -12.493], [-4.081, 10.042, -12.442], [-1.854, 7.737, -12.212], [-5.863, 7.54, -11.929], [1.054, 7.589, -11.959], [1.231, 4.696, -11.752], [0.21, 0.523, -11.58], [-5.309, 4.641, -11.337], [-2.324, 7.752, -9.218], [-2.392, 1.682, -9.172], [-6.502, 8.203, -9.063], [-4.602, 6.138, -8.827], [0.124, 0.452, -8.605], [-0.029, 6.45, -8.384], [-4.602, 4.642, -6.683], [-2.315, 9.428, -6.895], [-4.392, 11.171, -6.791], [2.418, 3.353, -6.675], [-0.007, 4.573, -6.623], [-2.364, 3.232, -6.777], [-4.501, 6.213, -4.5], [-2.25, 7.905, -4.5], [-4.501, 12.537, -4.5], [-6.751, 7.905, -4.5], [0.0, 6.213, -4.5], [2.25, 7.905, -4.5], [-4.501, 4.744, -2.25], [-2.25, 9.598, -2.25], [-4.501, 11.068, -2.25], [2.25, 3.273, -2.25], [0.0, 4.744, -2.25], [-2.25, 3.273, -2.25], [-4.501, 6.213, 0.0], [-2.25, 7.905, 0.0], [-4.501, 12.537, 0.0], [-6.751, 7.905, 0.0], [0.0, 6.213, 0.0], [2.25, 7.905, 0.0], [-4.501, 4.744, 2.25], [-2.25, 9.598, 2.25], [-4.501, 11.068, 2.25], [2.25, 3.273, 2.25], [0.0, 4.744, 2.25], [-2.25, 3.273, 2.25], [-4.501, 6.213, 4.5], [-2.25, 7.905, 4.5], [-4.501, 12.537, 4.5], [-6.751, 7.905, 4.5], [0.0, 6.213, 4.5], [2.25, 7.905, 4.5], [-4.551, 4.851, 6.844], [-2.128, 9.455, 6.868], [-4.481, 10.867, 6.649], [2.213, 3.176, 6.801], [0.028, 4.718, 6.715], [-2.309, 3.446, 6.583], [-0.119, 0.144, 8.337], [-4.555, 6.406, 9.048], [0.034, 6.16, 8.902], [-2.33, 1.73, 8.798], [-6.954, 7.917, 9.147], [-2.111, 7.895, 9.246], [-2.063, 2.911, 11.3], [0.964, 5.367, 11.351], [-4.544, 9.272, 11.528], [-5.456, 5.099, 11.574], [-0.673, 8.559, 11.854], [1.509, 2.514, 11.875], [4.194, 6.097, 12.426], [-2.45, 5.957, 12.427], [1.852, 7.147, 13.284], [-4.749, 7.105, 13.312], [-2.781, 10.632, 13.336], [-0.45, 4.33, 13.344], [-3.805, 4.081, 13.999], [-5.895, 10.48, 14.167], [0.776, 1.07, 14.412], [-1.462, 7.298, 14.466], [-1.384, 2.47, 15.09], [-3.584, 8.778, 15.161], [0.968, 5.591, 15.182], [-5.833, 5.593, 15.203], [-6.094, 8.287, 15.792], [0.629, 8.284, 15.811], [-1.724, 5.004, 15.843], [-3.941, 11.417, 15.852], [2.96, 6.606, 16.746], [-1.555, 9.72, 16.751], [0.685, 3.394, 16.725], [-3.789, 6.561, 16.755], [-2.683, 3.392, 17.79], [-7.149, 6.607, 17.746], [-0.416, 6.583, 17.742], [-4.91, 9.738, 17.761], [-0.536, 1.924, 18.662], [-5.035, 5.07, 18.652], [1.712, 5.068, 18.632], [-2.79, 8.24, 18.67], [-0.249, 8.812, 19.341], [-4.733, 12.004, 19.314], [-2.48, 5.666, 19.32], [-6.977, 8.833, 19.324], [1.897, 7.314, 20.219], [-2.601, 10.509, 20.211], [-0.355, 4.164, 20.217], [-4.852, 7.321, 20.225], [-3.73, 4.173, 21.24], [-8.226, 7.342, 21.234], [-1.494, 7.327, 21.249], [-5.977, 10.492, 21.236], [-1.353, 2.493, 22.14], [-5.873, 5.669, 22.146], [0.879, 5.649, 22.13], [-3.613, 8.862, 22.126], [0.589, 8.238, 22.784], [-3.908, 11.43, 22.8], [-1.645, 5.059, 22.797], [-6.167, 8.243, 22.82], [2.946, 6.549, 23.688], [-1.534, 9.74, 23.718], [0.714, 3.414, 23.731], [-3.76, 6.596, 23.65], [-2.672, 3.372, 24.702], [-7.226, 6.619, 24.727], [-0.426, 6.599, 24.696], [-4.903, 9.752, 24.689]]}, "structure_relaxed_in_r2scan": {"lattice_angstrom": [[4.501, 6.324, 0.0], [-9.002, 6.324, 0.0], [-4.535, 1.829, 41.519]], "species": ["Ge", "Ge", "Ge", "Ge", "Ge", "Ge", "Ge", "Ge", "Hf", "Hf", "Hf", "Hf", "Hf", "Hf", "Hf", "Se", "Se", "Cd", "Cd", "Cd", "Se", "Te", "Te", "Te", "Te", "Te", "Cd", "Cd", "Cd", "Se", "Cd", "Se", "Cd", "Se", "Cd", "Cd", "Te", "Cd", "Te", "Cd", "Te", "Se", "Cd", "Se", "Cd", "Se", "Cd", "Cd", "Te", "Cd", "Te", "Cd", "Te", "Se", "Cd", "Se", "Cd", "Se", "Cd", "Cd", "Te", "Cd", "Te", "Cd", "Te", "Se", "Cd", "Se", "Cd", "Se", "Cd", "Cd", "Cd", "Cd", "Te", "Te", "Te", "Cd", "Se", "Te", "Se", "Cd", "Cd", "Se", "Se", "Hf", "Hf", "Hf", "Hf", "Hf", "Hf", "Hf", "Hf", "Ge", "Ge", "Ge", "Ge", "Ge", "Ge", "Ge", "Ge", "Hf", "Hf", "Hf", "Hf", "Hf", "Hf", "Hf", "Hf", "Ge", "Ge", "Ge", "Ge", "Ge", "Ge", "Ge", "Ge", "Hf", "Hf", "Hf", "Hf", "Hf", "Hf", "Hf", "Hf", "Ge", "Ge", "Ge", "Ge", "Ge", "Ge", "Ge", "Ge", "Hf", "Hf", "Hf", "Hf", "Hf", "Hf", "Hf", "Hf"], "cartesian_positions_angstrom": [[-0.482, 3.362, -15.95], [-5.022, 6.315, -15.911], [-2.756, 9.641, -15.893], [1.689, 6.356, -15.881], [2.098, 3.784, -15.275], [-0.159, 0.685, -15.225], [-2.409, 7.095, -15.184], [-4.821, 3.745, -15.094], [-2.55, 2.375, -14.591], [-4.823, 8.598, -14.471], [-0.352, 5.554, -14.163], [-7.071, 5.505, -14.066], [-3.688, 5.477, -13.431], [3.063, 5.442, -13.404], [0.555, 2.622, -13.392], [-1.801, 3.811, -12.523], [-4.041, 10.038, -12.484], [-1.91, 7.66, -12.232], [-5.835, 7.522, -11.971], [0.983, 7.601, -12.022], [1.171, 4.742, -11.784], [0.267, 0.492, -11.597], [-5.275, 4.671, -11.236], [-2.31, 7.769, -9.165], [-2.375, 1.679, -9.163], [-6.507, 8.241, -9.038], [-4.608, 6.16, -8.832], [0.137, 0.446, -8.628], [-0.018, 6.451, -8.378], [-4.594, 4.657, -6.657], [-2.306, 9.451, -6.9], [-4.382, 11.184, -6.77], [2.42, 3.37, -6.686], [-0.01, 4.577, -6.6], [-2.366, 3.234, -6.807], [-4.501, 6.213, -4.5], [-2.25, 7.905, -4.5], [-4.501, 12.537, -4.5], [-6.751, 7.905, -4.5], [0.0, 6.213, -4.5], [2.25, 7.905, -4.5], [-4.501, 4.744, -2.25], [-2.25, 9.598, -2.25], [-4.501, 11.068, -2.25], [2.25, 3.273, -2.25], [0.0, 4.744, -2.25], [-2.25, 3.273, -2.25], [-4.501, 6.213, 0.0], [-2.25, 7.905, 0.0], [-4.501, 12.537, 0.0], [-6.751, 7.905, 0.0], [0.0, 6.213, 0.0], [2.25, 7.905, 0.0], [-4.501, 4.744, 2.25], [-2.25, 9.598, 2.25], [-4.501, 11.068, 2.25], [2.25, 3.273, 2.25], [0.0, 4.744, 2.25], [-2.25, 3.273, 2.25], [-4.501, 6.213, 4.5], [-2.25, 7.905, 4.5], [-4.501, 12.537, 4.5], [-6.751, 7.905, 4.5], [0.0, 6.213, 4.5], [2.25, 7.905, 4.5], [-4.566, 4.856, 6.825], [-2.121, 9.438, 6.902], [-4.485, 10.838, 6.604], [2.198, 3.164, 6.84], [0.024, 4.711, 6.678], [-2.323, 3.454, 6.61], [-0.106, 0.128, 8.287], [-4.563, 6.368, 9.123], [0.031, 6.153, 8.898], [-2.316, 1.694, 8.75], [-6.96, 7.894, 9.158], [-2.135, 7.87, 9.247], [-1.984, 2.899, 11.286], [0.949, 5.392, 11.302], [-4.581, 9.283, 11.526], [-5.434, 5.094, 11.602], [-0.561, 8.554, 11.889], [1.425, 2.572, 11.911], [4.189, 6.108, 12.439], [-2.479, 5.995, 12.472], [1.865, 7.13, 13.297], [-4.735, 7.176, 13.34], [-2.781, 10.625, 13.347], [-0.495, 4.389, 13.32], [-3.805, 4.065, 13.989], [-5.88, 10.437, 14.169], [0.813, 1.03, 14.449], [-1.448, 7.343, 14.502], [-1.364, 2.493, 15.063], [-3.583, 8.818, 15.19], [0.954, 5.575, 15.186], [-5.844, 5.624, 15.208], [-6.11, 8.284, 15.854], [0.643, 8.284, 15.862], [-1.719, 5.035, 15.85], [-3.951, 11.388, 15.893], [2.954, 6.615, 16.72], [-1.552, 9.741, 16.755], [0.668, 3.4, 16.739], [-3.79, 6.577, 16.761], [-2.662, 3.422, 17.799], [-7.159, 6.575, 17.763], [-0.425, 6.563, 17.762], [-4.91, 9.738, 17.802], [-0.546, 1.914, 18.651], [-5.015, 5.067, 18.66], [1.738, 5.075, 18.631], [-2.79, 8.241, 18.665], [-0.25, 8.822, 19.342], [-4.744, 12.004, 19.342], [-2.49, 5.678, 19.36], [-7.007, 8.825, 19.336], [1.895, 7.338, 20.2], [-2.615, 10.489, 20.192], [-0.354, 4.158, 20.184], [-4.859, 7.333, 20.212], [-3.733, 4.157, 21.265], [-8.245, 7.334, 21.262], [-1.488, 7.341, 21.269], [-5.982, 10.485, 21.262], [-1.363, 2.51, 22.118], [-5.88, 5.657, 22.123], [0.871, 5.661, 22.084], [-3.619, 8.856, 22.133], [0.612, 8.225, 22.816], [-3.923, 11.423, 22.812], [-1.652, 5.064, 22.802], [-6.154, 8.222, 22.819], [2.934, 6.556, 23.656], [-1.535, 9.728, 23.722], [0.717, 3.422, 23.689], [-3.765, 6.584, 23.642], [-2.652, 3.392, 24.724], [-7.224, 6.595, 24.715], [-0.42, 6.578, 24.7], [-4.908, 9.749, 24.699]]}}, {"contact_face": "(110)", "contact_strains_percent": [3.2, -2.8], "area_angstrom2": 85.4, "formula": "Cd30Ge28Hf32Se20Te16", "electron_barrier_eV": -0.1, "hole_barrier_eV": 1.2, "interface_energy_J_per_m2": 0.66, "rough_electron_barriers_at_the_semiconductors_upper_and_lower_faces_from_the_field_in_its_middle_eV": [0.24, -0.44], "k_mesh": [4, 2, 1], "largest_force_eV_per_angstrom": 0.078, "relaxation_settled": true, "thickest_mixed_layer_angstrom": 0.0, "contact_atoms": 60, "contact_atoms_over_3.6_angstrom_from_the_semiconductors": 37, "structure_from_the_learned_potential": {"lattice_angstrom": [[4.501, 6.324, 0.0], [-9.002, 6.324, 0.0], [-4.574, 0.883, 37.635]], "species": ["Ge", "Ge", "Ge", "Ge", "Hf", "Hf", "Hf", "Hf", "Ge", "Ge", "Ge", "Ge", "Hf", "Hf", "Hf", "Hf", "Se", "Se", "Te", "Cd", "Cd", "Se", "Te", "Te", "Te", "Cd", "Cd", "Cd", "Se", "Cd", "Se", "Cd", "Se", "Cd", "Cd", "Te", "Cd", "Te", "Cd", "Te", "Se", "Cd", "Se", "Cd", "Se", "Cd", "Cd", "Te", "Cd", "Te", "Cd", "Te", "Se", "Cd", "Se", "Cd", "Se", "Cd", "Cd", "Te", "Cd", "Te", "Cd", "Te", "Se", "Cd", "Se", "Cd", "Se", "Cd", "Cd", "Te", "Cd", "Cd", "Te", "Te", "Se", "Se", "Cd", "Se", "Se", "Se", "Hf", "Hf", "Hf", "Hf", "Ge", "Ge", "Ge", "Ge", "Hf", "Hf", "Hf", "Hf", "Ge", "Ge", "Ge", "Ge", "Hf", "Hf", "Hf", "Hf", "Ge", "Ge", "Ge", "Ge", "Hf", "Hf", "Hf", "Hf", "Ge", "Ge", "Ge", "Ge", "Hf", "Hf", "Hf", "Hf", "Ge", "Ge", "Ge", "Ge", "Hf", "Hf", "Hf", "Hf"], "cartesian_positions_angstrom": [[0.926, 5.668, -16.247], [-3.554, 8.904, -16.208], [-7.787, 7.791, -15.883], [-3.295, 4.638, -15.895], [-0.519, 3.56, -15.35], [-4.932, 6.801, -15.306], [-1.061, 9.816, -14.986], [3.423, 6.699, -14.93], [-7.181, 5.637, -14.49], [-2.892, 2.506, -14.341], [2.083, 4.534, -14.122], [-2.369, 7.672, -14.021], [0.115, 6.624, -13.904], [-4.367, 9.996, -13.888], [-7.468, 8.376, -13.311], [-2.952, 5.115, -13.247], [-0.551, 4.302, -12.615], [-5.071, 7.804, -12.612], [4.437, 6.235, -12.09], [1.781, 7.493, -11.683], [-0.984, 8.313, -11.64], [-4.419, 4.482, -11.243], [-6.726, 8.07, -9.328], [-2.302, 7.868, -9.142], [-2.215, 1.658, -8.926], [-4.63, 6.173, -9.145], [0.154, 0.263, -8.433], [-0.018, 6.585, -8.267], [-4.563, 4.814, -6.805], [-2.203, 9.54, -6.805], [-4.47, 10.984, -6.69], [2.338, 3.087, -6.884], [0.043, 4.599, -6.627], [-2.349, 3.384, -6.669], [-4.501, 6.213, -4.5], [-2.25, 7.905, -4.5], [-4.501, 12.537, -4.5], [-6.751, 7.905, -4.5], [0.0, 6.213, -4.5], [2.25, 7.905, -4.5], [-4.501, 4.744, -2.25], [-2.25, 9.598, -2.25], [-4.501, 11.068, -2.25], [2.25, 3.273, -2.25], [0.0, 4.744, -2.25], [-2.25, 3.273, -2.25], [-4.501, 6.213, 0.0], [-2.25, 7.905, 0.0], [-4.501, 12.537, 0.0], [-6.751, 7.905, 0.0], [0.0, 6.213, 0.0], [2.25, 7.905, 0.0], [-4.501, 4.744, 2.25], [-2.25, 9.598, 2.25], [-4.501, 11.068, 2.25], [2.25, 3.273, 2.25], [0.0, 4.744, 2.25], [-2.25, 3.273, 2.25], [-4.501, 6.213, 4.5], [-2.25, 7.905, 4.5], [-4.501, 12.537, 4.5], [-6.751, 7.905, 4.5], [0.0, 6.213, 4.5], [2.25, 7.905, 4.5], [-4.413, 4.743, 6.693], [-2.2, 9.722, 6.618], [-4.533, 10.989, 6.697], [2.223, 3.144, 6.904], [-0.019, 4.645, 6.665], [-2.226, 3.169, 6.834], [-0.457, 6.334, 8.659], [2.286, 7.361, 8.799], [-4.394, 6.357, 8.805], [-4.235, 12.24, 9.016], [-2.363, 8.409, 9.07], [-6.728, 7.854, 9.272], [-2.418, 4.947, 10.046], [1.154, 4.319, 10.6], [-1.977, 2.598, 11.1], [-5.857, 5.164, 11.075], [-4.628, 10.415, 11.39], [-0.271, 7.222, 11.653], [-1.954, 9.188, 11.969], [2.577, 6.033, 12.088], [-6.704, 8.906, 12.31], [-2.314, 5.648, 12.574], [-4.069, 7.75, 12.848], [0.314, 4.553, 12.925], [-8.338, 6.863, 13.112], [-3.844, 3.568, 13.333], [-5.756, 5.82, 13.616], [-1.251, 2.63, 13.902], [-4.121, 10.559, 14.108], [0.42, 7.309, 14.244], [-1.55, 9.647, 14.636], [3.017, 6.44, 14.707], [-5.669, 8.504, 14.876], [-1.195, 5.337, 15.064], [1.619, 4.274, 15.368], [-2.907, 7.475, 15.435], [-7.941, 7.368, 15.891], [-3.483, 4.208, 15.989], [-0.63, 3.161, 16.421], [-5.184, 6.332, 16.305], [-4.806, 11.505, 16.634], [-0.348, 8.343, 16.701], [2.244, 7.474, 17.145], [-2.252, 10.641, 17.104], [-5.163, 9.011, 17.569], [-0.655, 5.846, 17.669], [1.93, 4.953, 18.018], [-2.596, 8.141, 18.067], [-6.746, 7.003, 18.371], [-2.267, 3.826, 18.404], [0.557, 2.791, 18.812], [-3.977, 5.957, 18.779], [-4.522, 12.185, 19.274], [-0.036, 9.027, 19.329], [-1.686, 1.654, 19.798], [-6.234, 4.82, 19.768], [-5.895, 10.018, 20.037], [-1.408, 6.866, 20.087], [1.173, 5.98, 20.468], [-3.344, 9.132, 20.537], [-6.226, 7.516, 21.023], [-1.715, 4.348, 20.998]]}, "structure_relaxed_in_r2scan": {"lattice_angstrom": [[4.501, 6.324, 0.0], [-9.002, 6.324, 0.0], [-4.611, 0.796, 37.713]], "species": ["Ge", "Ge", "Ge", "Ge", "Hf", "Hf", "Hf", "Hf", "Ge", "Ge", "Ge", "Ge", "Hf", "Hf", "Hf", "Hf", "Se", "Se", "Te", "Cd", "Cd", "Se", "Te", "Te", "Te", "Cd", "Cd", "Cd", "Se", "Cd", "Se", "Cd", "Se", "Cd", "Cd", "Te", "Cd", "Te", "Cd", "Te", "Se", "Cd", "Se", "Cd", "Se", "Cd", "Cd", "Te", "Cd", "Te", "Cd", "Te", "Se", "Cd", "Se", "Cd", "Se", "Cd", "Cd", "Te", "Cd", "Te", "Cd", "Te", "Se", "Cd", "Se", "Cd", "Se", "Cd", "Cd", "Te", "Cd", "Cd", "Te", "Te", "Se", "Se", "Cd", "Se", "Se", "Se", "Hf", "Hf", "Hf", "Hf", "Ge", "Ge", "Ge", "Ge", "Hf", "Hf", "Hf", "Hf", "Ge", "Ge", "Ge", "Ge", "Hf", "Hf", "Hf", "Hf", "Ge", "Ge", "Ge", "Ge", "Hf", "Hf", "Hf", "Hf", "Ge", "Ge", "Ge", "Ge", "Hf", "Hf", "Hf", "Hf", "Ge", "Ge", "Ge", "Ge", "Hf", "Hf", "Hf", "Hf"], "cartesian_positions_angstrom": [[0.917, 5.682, -16.269], [-3.542, 8.917, -16.226], [-7.783, 7.772, -15.886], [-3.302, 4.651, -15.893], [-0.534, 3.575, -15.379], [-4.988, 6.835, -15.324], [-1.056, 9.765, -15.03], [3.416, 6.647, -14.964], [-7.184, 5.596, -14.488], [-2.876, 2.466, -14.39], [2.047, 4.513, -14.135], [-2.388, 7.664, -14.005], [0.098, 6.635, -13.918], [-4.395, 9.998, -13.881], [-7.514, 8.368, -13.312], [-2.93, 5.102, -13.26], [-0.544, 4.232, -12.645], [-5.111, 7.785, -12.617], [4.459, 6.189, -12.045], [1.823, 7.335, -11.694], [-0.864, 8.309, -11.613], [-4.405, 4.505, -11.233], [-6.728, 8.085, -9.318], [-2.304, 7.894, -9.133], [-2.221, 1.67, -8.92], [-4.627, 6.179, -9.168], [0.137, 0.265, -8.456], [-0.024, 6.602, -8.256], [-4.564, 4.826, -6.797], [-2.205, 9.547, -6.815], [-4.465, 10.999, -6.689], [2.342, 3.103, -6.881], [0.041, 4.607, -6.62], [-2.35, 3.39, -6.676], [-4.501, 6.213, -4.5], [-2.25, 7.905, -4.5], [-4.501, 12.537, -4.5], [-6.751, 7.905, -4.5], [0.0, 6.213, -4.5], [2.25, 7.905, -4.5], [-4.501, 4.744, -2.25], [-2.25, 9.598, -2.25], [-4.501, 11.068, -2.25], [2.25, 3.273, -2.25], [0.0, 4.744, -2.25], [-2.25, 3.273, -2.25], [-4.501, 6.213, 0.0], [-2.25, 7.905, 0.0], [-4.501, 12.537, 0.0], [-6.751, 7.905, 0.0], [0.0, 6.213, 0.0], [2.25, 7.905, 0.0], [-4.501, 4.744, 2.25], [-2.25, 9.598, 2.25], [-4.501, 11.068, 2.25], [2.25, 3.273, 2.25], [0.0, 4.744, 2.25], [-2.25, 3.273, 2.25], [-4.501, 6.213, 4.5], [-2.25, 7.905, 4.5], [-4.501, 12.537, 4.5], [-6.751, 7.905, 4.5], [0.0, 6.213, 4.5], [2.25, 7.905, 4.5], [-4.394, 4.739, 6.672], [-2.19, 9.744, 6.622], [-4.52, 11.002, 6.67], [2.234, 3.182, 6.898], [-0.024, 4.645, 6.634], [-2.216, 3.161, 6.871], [-0.439, 6.34, 8.65], [2.314, 7.308, 8.778], [-4.381, 6.368, 8.806], [-4.171, 12.208, 9.042], [-2.345, 8.405, 9.042], [-6.712, 7.877, 9.22], [-2.385, 4.928, 10.004], [1.171, 4.331, 10.588], [-1.909, 2.6, 11.077], [-5.845, 5.166, 11.05], [-4.583, 10.442, 11.357], [-0.228, 7.298, 11.651], [-1.935, 9.208, 11.99], [2.577, 6.06, 12.024], [-6.695, 8.946, 12.285], [-2.3, 5.669, 12.539], [-4.083, 7.794, 12.821], [0.312, 4.619, 12.93], [-8.299, 6.889, 13.104], [-3.827, 3.624, 13.33], [-5.732, 5.838, 13.622], [-1.244, 2.688, 13.902], [-4.132, 10.604, 14.086], [0.392, 7.36, 14.248], [-1.545, 9.663, 14.651], [2.998, 6.479, 14.651], [-5.662, 8.526, 14.87], [-1.202, 5.363, 15.065], [1.606, 4.305, 15.364], [-2.925, 7.485, 15.445], [-7.952, 7.387, 15.884], [-3.485, 4.215, 16.005], [-0.651, 3.166, 16.434], [-5.209, 6.322, 16.332], [-4.826, 11.534, 16.642], [-0.364, 8.354, 16.728], [2.237, 7.444, 17.143], [-2.273, 10.622, 17.148], [-5.172, 9.01, 17.567], [-0.654, 5.837, 17.686], [1.924, 4.921, 18.038], [-2.602, 8.098, 18.075], [-6.753, 6.985, 18.376], [-2.27, 3.804, 18.434], [0.531, 2.761, 18.842], [-4.011, 5.924, 18.816], [-4.518, 12.14, 19.318], [-0.045, 8.975, 19.382], [-1.717, 1.598, 19.802], [-6.269, 4.777, 19.815], [-5.918, 9.967, 20.048], [-1.451, 6.806, 20.115], [1.137, 5.919, 20.515], [-3.361, 9.058, 20.558], [-6.275, 7.461, 21.059], [-1.744, 4.271, 21.062]]}}, {"contact_face": "(100)", "contact_strains_percent": [-2.9, -6.2], "area_angstrom2": 56.9, "formula": "Cd19Ge24Hf27Se14Te11", "electron_barrier_eV": -0.13, "hole_barrier_eV": 1.22, "interface_energy_J_per_m2": 0.5, "rough_electron_barriers_at_the_semiconductors_upper_and_lower_faces_from_the_field_in_its_middle_eV": [-0.41, 0.16], "k_mesh": [4, 4, 1], "largest_force_eV_per_angstrom": 0.085, "relaxation_settled": true, "thickest_mixed_layer_angstrom": 0.0, "contact_atoms": 51, "contact_atoms_over_3.6_angstrom_from_the_semiconductors": 41, "structure_from_the_learned_potential": {"lattice_angstrom": [[0.0, 6.324, 0.0], [-9.002, 0.0, 0.0], [-2.028, -0.054, 42.888]], "species": ["Ge", "Ge", "Ge", "Ge", "Ge", "Ge", "Hf", "Hf", "Hf", "Hf", "Hf", "Hf", "Se", "Se", "Se", "Se", "Te", "Te", "Cd", "Cd", "Se", "Cd", "Se", "Cd", "Cd", "Te", "Cd", "Te", "Se", "Cd", "Se", "Cd", "Cd", "Te", "Cd", "Te", "Se", "Cd", "Se", "Cd", "Cd", "Te", "Cd", "Te", "Se", "Cd", "Se", "Cd", "Cd", "Cd", "Te", "Te", "Te", "Cd", "Se", "Se", "Hf", "Hf", "Hf", "Ge", "Ge", "Ge", "Ge", "Ge", "Ge", "Hf", "Hf", "Hf", "Hf", "Hf", "Hf", "Ge", "Ge", "Ge", "Ge", "Ge", "Ge", "Hf", "Hf", "Hf", "Hf", "Hf", "Hf", "Ge", "Ge", "Ge", "Ge", "Ge", "Ge", "Hf", "Hf", "Hf", "Hf", "Hf", "Hf"], "cartesian_positions_angstrom": [[-5.637, 2.566, -16.512], [-8.705, 0.43, -16.477], [-2.735, 4.643, -16.47], [-0.241, 4.347, -15.917], [-6.245, 0.109, -15.903], [-3.21, 2.277, -15.898], [-1.884, 0.273, -14.922], [-7.755, 2.401, -14.916], [-4.846, 4.486, -14.663], [-4.831, 1.317, -13.956], [-7.856, 5.518, -13.835], [-1.77, 3.447, -13.811], [-1.202, 5.883, -12.568], [-8.451, 3.085, -12.546], [-3.914, 3.173, -12.384], [-5.749, 5.822, -12.356], [-2.253, 1.664, -9.248], [-6.768, 1.693, -9.245], [-4.522, 0.342, -8.394], [-0.005, 0.342, -8.358], [-4.516, 4.678, -6.688], [-6.766, 3.179, -6.87], [-0.019, 4.668, -6.675], [-2.274, 3.167, -6.879], [-4.501, 6.213, -4.5], [-6.751, 1.58, -4.5], [0.0, 6.213, -4.5], [-2.25, 1.58, -4.5], [-4.501, 4.744, -2.25], [-6.751, 3.273, -2.25], [0.0, 4.744, -2.25], [-2.25, 3.273, -2.25], [-4.501, 6.213, 0.0], [-6.751, 1.58, 0.0], [0.0, 6.213, 0.0], [-2.25, 1.58, 0.0], [-4.501, 4.744, 2.25], [-6.751, 3.273, 2.25], [0.0, 4.744, 2.25], [-2.25, 3.273, 2.25], [-4.501, 6.213, 4.5], [-6.751, 1.58, 4.5], [0.0, 6.213, 4.5], [-2.25, 1.58, 4.5], [-4.486, 4.658, 6.671], [-6.77, 3.213, 6.789], [-0.015, 4.702, 6.721], [-2.234, 3.186, 6.868], [-4.591, 0.308, 8.342], [-8.921, 0.322, 8.469], [-6.722, 1.795, 9.181], [-2.285, 1.568, 9.27], [-8.496, 0.419, 12.228], [-2.122, 1.666, 12.276], [-2.403, 4.437, 12.46], [-5.1, 2.055, 12.502], [-6.772, 1.296, 14.324], [-0.885, 5.464, 14.338], [-3.856, 3.37, 14.356], [-8.3, 3.321, 15.121], [-5.324, 5.42, 15.139], [-2.301, 1.189, 15.214], [-7.699, 5.625, 16.012], [-1.681, 3.498, 16.056], [-4.69, 1.386, 16.086], [-6.14, 3.422, 17.004], [-3.14, 5.514, 17.016], [-0.127, 1.318, 17.018], [-3.125, 2.357, 18.051], [-0.118, 4.47, 18.024], [-6.141, 0.235, 18.038], [-1.705, 0.361, 18.987], [-7.707, 2.476, 18.993], [-4.71, 4.575, 18.995], [-5.268, 2.194, 19.695], [-2.257, 4.31, 19.695], [-8.267, 0.091, 19.7], [-3.834, 0.201, 20.68], [-0.84, 2.306, 20.68], [-6.84, 4.416, 20.686], [-3.837, 3.361, 21.683], [-0.838, 5.473, 21.69], [-6.84, 1.256, 21.687], [-2.255, 1.134, 22.689], [-8.265, 3.242, 22.677], [-5.251, 5.36, 22.67], [-4.713, 1.423, 23.355], [-1.716, 3.539, 23.354], [-7.713, 5.643, 23.358], [-3.144, 5.522, 24.4], [-0.133, 1.312, 24.396], [-6.126, 3.426, 24.347], [-3.127, 2.353, 25.328], [-0.126, 4.455, 25.333], [-6.135, 0.256, 25.34]]}, "structure_relaxed_in_r2scan": {"lattice_angstrom": [[0.0, 6.324, 0.0], [-9.002, 0.0, 0.0], [-2.075, -0.177, 42.925]], "species": ["Ge", "Ge", "Ge", "Ge", "Ge", "Ge", "Hf", "Hf", "Hf", "Hf", "Hf", "Hf", "Se", "Se", "Se", "Se", "Te", "Te", "Cd", "Cd", "Se", "Cd", "Se", "Cd", "Cd", "Te", "Cd", "Te", "Se", "Cd", "Se", "Cd", "Cd", "Te", "Cd", "Te", "Se", "Cd", "Se", "Cd", "Cd", "Te", "Cd", "Te", "Se", "Cd", "Se", "Cd", "Cd", "Cd", "Te", "Te", "Te", "Cd", "Se", "Se", "Hf", "Hf", "Hf", "Ge", "Ge", "Ge", "Ge", "Ge", "Ge", "Hf", "Hf", "Hf", "Hf", "Hf", "Hf", "Ge", "Ge", "Ge", "Ge", "Ge", "Ge", "Hf", "Hf", "Hf", "Hf", "Hf", "Hf", "Ge", "Ge", "Ge", "Ge", "Ge", "Ge", "Hf", "Hf", "Hf", "Hf", "Hf", "Hf"], "cartesian_positions_angstrom": [[-5.541, 2.646, -16.624], [-8.664, 0.554, -16.531], [-2.686, 4.746, -16.458], [-0.215, 4.508, -15.856], [-6.22, 0.249, -15.884], [-3.169, 2.319, -15.882], [-1.76, 0.378, -14.801], [-7.651, 2.612, -15.054], [-4.907, 4.475, -14.638], [-4.777, 1.403, -13.934], [-7.868, 5.729, -13.797], [-1.789, 3.47, -13.885], [-1.106, 5.407, -12.378], [-8.991, 1.849, -12.984], [-3.937, 3.248, -12.381], [-5.725, 5.91, -12.353], [-2.234, 1.658, -9.242], [-6.761, 1.695, -9.248], [-4.508, 0.333, -8.402], [0.011, 0.32, -8.364], [-4.502, 4.681, -6.683], [-6.749, 3.184, -6.878], [-0.003, 4.662, -6.665], [-2.26, 3.175, -6.889], [-4.501, 6.213, -4.5], [-6.751, 1.58, -4.5], [0.0, 6.213, -4.5], [-2.25, 1.58, -4.5], [-4.501, 4.744, -2.25], [-6.751, 3.273, -2.25], [0.0, 4.744, -2.25], [-2.25, 3.273, -2.25], [-4.501, 6.213, 0.0], [-6.751, 1.58, 0.0], [0.0, 6.213, 0.0], [-2.25, 1.58, 0.0], [-4.501, 4.744, 2.25], [-6.751, 3.273, 2.25], [0.0, 4.744, 2.25], [-2.25, 3.273, 2.25], [-4.501, 6.213, 4.5], [-6.751, 1.58, 4.5], [0.0, 6.213, 4.5], [-2.25, 1.58, 4.5], [-4.497, 4.664, 6.663], [-6.771, 3.206, 6.807], [-0.015, 4.698, 6.707], [-2.242, 3.199, 6.866], [-4.588, 0.304, 8.353], [-8.94, 0.292, 8.491], [-6.738, 1.776, 9.184], [-2.289, 1.586, 9.226], [-8.568, 0.488, 12.244], [-2.149, 1.708, 12.308], [-2.42, 4.428, 12.459], [-5.069, 1.988, 12.515], [-6.783, 1.315, 14.354], [-0.914, 5.453, 14.364], [-3.886, 3.377, 14.39], [-8.333, 3.338, 15.135], [-5.332, 5.457, 15.155], [-2.323, 1.204, 15.214], [-7.698, 5.61, 16.032], [-1.687, 3.488, 16.09], [-4.675, 1.373, 16.112], [-6.136, 3.414, 16.991], [-3.15, 5.498, 17.028], [-0.122, 1.308, 17.016], [-3.109, 2.34, 18.126], [-0.106, 4.456, 18.097], [-6.125, 0.226, 18.096], [-1.688, 0.334, 18.993], [-7.691, 2.455, 18.992], [-4.708, 4.556, 19.004], [-5.275, 2.207, 19.776], [-2.268, 4.322, 19.778], [-8.267, 0.108, 19.78], [-3.832, 0.214, 20.669], [-0.84, 2.312, 20.661], [-6.844, 4.419, 20.675], [-3.83, 3.351, 21.786], [-0.831, 5.46, 21.778], [-6.823, 1.244, 21.786], [-2.248, 1.135, 22.681], [-8.259, 3.236, 22.665], [-5.249, 5.366, 22.654], [-4.671, 1.376, 23.433], [-1.691, 3.496, 23.418], [-7.681, 5.585, 23.424], [-3.124, 5.488, 24.364], [-0.106, 1.271, 24.367], [-6.087, 3.396, 24.312], [-3.115, 2.365, 25.414], [-0.131, 4.438, 25.386], [-6.116, 0.216, 25.396]]}}, {"contact_face": "(011)", "contact_strains_percent": [-3.1, -4.4], "area_angstrom2": 85.4, "formula": "Cd34Ge32Hf40Se19Te19", "electron_barrier_eV": -0.3, "hole_barrier_eV": 1.4, "interface_energy_J_per_m2": 0.67, "k_mesh": [4, 2, 1], "largest_force_eV_per_angstrom": 0.044, "relaxation_settled": true, "thickest_mixed_layer_angstrom": 0.0, "contact_atoms": 72, "contact_atoms_over_3.6_angstrom_from_the_semiconductors": 53, "structure_from_the_learned_potential": {"lattice_angstrom": [[0.0, 6.324, 0.0], [-13.502, 0.0, 0.0], [-6.464, 3.036, 40.949]], "species": ["Ge", "Ge", "Ge", "Ge", "Ge", "Ge", "Ge", "Ge", "Hf", "Hf", "Hf", "Hf", "Hf", "Hf", "Hf", "Hf", "Te", "Te", "Se", "Te", "Cd", "Te", "Cd", "Cd", "Cd", "Cd", "Se", "Cd", "Se", "Se", "Te", "Te", "Te", "Cd", "Cd", "Cd", "Se", "Cd", "Se", "Cd", "Se", "Cd", "Cd", "Te", "Cd", "Te", "Cd", "Te", "Se", "Cd", "Se", "Cd", "Se", "Cd", "Cd", "Te", "Cd", "Te", "Cd", "Te", "Se", "Cd", "Se", "Cd", "Se", "Cd", "Cd", "Te", "Cd", "Te", "Cd", "Te", "Se", "Cd", "Se", "Cd", "Se", "Cd", "Cd", "Cd", "Te", "Te", "Cd", "Te", "Cd", "Se", "Se", "Se", "Hf", "Hf", "Hf", "Hf", "Hf", "Hf", "Hf", "Hf", "Ge", "Ge", "Ge", "Ge", "Ge", "Ge", "Ge", "Ge", "Hf", "Hf", "Hf", "Hf", "Hf", "Hf", "Hf", "Hf", "Ge", "Ge", "Ge", "Ge", "Ge", "Ge", "Ge", "Ge", "Hf", "Hf", "Hf", "Hf", "Hf", "Hf", "Hf", "Hf", "Ge", "Ge", "Ge", "Ge", "Ge", "Ge", "Ge", "Ge", "Hf", "Hf", "Hf", "Hf", "Hf", "Hf", "Hf", "Hf"], "cartesian_positions_angstrom": [[-12.407, 0.358, -17.989], [-5.658, 0.348, -17.96], [-8.379, 3.48, -17.888], [-1.602, 3.469, -17.851], [-11.796, 2.672, -17.401], [-5.005, 2.655, -17.38], [-8.944, 5.91, -17.192], [-2.193, 5.88, -17.109], [-6.463, 4.67, -16.425], [-13.191, 4.708, -16.415], [-7.449, 1.583, -16.205], [-0.655, 1.552, -16.185], [-10.081, 3.8, -15.772], [-3.252, 3.71, -15.7], [-10.933, 0.6, -15.698], [-4.221, 0.543, -15.648], [-5.66, 2.874, -14.259], [-12.353, 2.863, -14.166], [-9.101, 2.005, -14.161], [-6.654, 6.036, -14.002], [-13.342, 5.976, -13.746], [-2.252, 1.788, -13.737], [-9.771, 5.562, -13.365], [-3.623, 5.353, -13.225], [-6.67, 3.296, -11.499], [-11.486, 3.304, -11.258], [-0.071, 4.985, -11.229], [-2.092, 3.272, -11.107], [-9.06, 4.535, -11.078], [-4.386, 4.621, -10.862], [-6.775, 1.608, -9.189], [-11.243, 1.565, -9.093], [-2.205, 1.574, -8.933], [-8.971, 6.195, -8.976], [-13.475, 6.234, -8.828], [-4.517, 0.003, -8.807], [-8.996, 4.734, -6.754], [-11.21, 3.22, -6.775], [-4.548, 4.716, -6.706], [-6.787, 3.194, -6.81], [0.026, 4.682, -6.709], [-2.277, 3.304, -6.704], [-9.002, 6.213, -4.5], [-11.252, 1.58, -4.5], [-4.501, 6.213, -4.5], [-6.751, 1.58, -4.5], [0.0, 6.213, -4.5], [-2.25, 1.58, -4.5], [-9.002, 4.744, -2.25], [-11.252, 3.273, -2.25], [-4.501, 4.744, -2.25], [-6.751, 3.273, -2.25], [0.0, 4.744, -2.25], [-2.25, 3.273, -2.25], [-9.002, 6.213, 0.0], [-11.252, 1.58, 0.0], [-4.501, 6.213, 0.0], [-6.751, 1.58, 0.0], [0.0, 6.213, 0.0], [-2.25, 1.58, 0.0], [-9.002, 4.744, 2.25], [-11.252, 3.273, 2.25], [-4.501, 4.744, 2.25], [-6.751, 3.273, 2.25], [0.0, 4.744, 2.25], [-2.25, 3.273, 2.25], [-9.002, 6.213, 4.5], [-11.252, 1.58, 4.5], [-4.501, 6.213, 4.5], [-6.751, 1.58, 4.5], [0.0, 6.213, 4.5], [-2.25, 1.58, 4.5], [-9.028, 4.714, 6.651], [-11.322, 3.394, 6.626], [-4.494, 4.661, 6.788], [-6.744, 3.213, 6.804], [-0.071, 4.786, 6.713], [-2.282, 3.173, 6.816], [-9.453, 0.454, 8.303], [-13.282, 0.042, 8.809], [-6.725, 0.88, 8.998], [-2.403, 1.338, 9.157], [-4.132, 5.537, 9.349], [-11.505, 2.279, 9.295], [-4.754, 2.928, 10.008], [-1.219, 4.178, 10.127], [-7.948, 3.996, 10.124], [-10.798, 5.433, 10.28], [-0.394, 1.957, 11.34], [-6.191, 5.346, 11.538], [-7.179, 2.039, 11.639], [-12.968, 5.29, 11.696], [-10.636, 1.086, 12.153], [-2.911, 4.326, 12.168], [-3.837, 1.095, 12.218], [-9.593, 4.21, 12.241], [-12.098, 3.103, 13.036], [-8.17, 6.255, 13.063], [-1.425, -0.02, 13.074], [-5.308, 3.138, 13.122], [-1.936, 2.354, 13.662], [-8.76, 2.266, 13.812], [-4.727, 5.474, 13.825], [-11.418, 5.464, 13.867], [-6.253, 1.144, 14.721], [-13.005, 1.149, 14.711], [-7.206, 4.309, 14.731], [-0.446, 4.323, 14.725], [-2.848, 0.182, 15.444], [-9.584, 0.149, 15.507], [-3.81, 3.309, 15.435], [-10.605, 3.303, 15.475], [-8.076, 2.15, 16.454], [-1.331, 2.16, 16.437], [-5.351, 5.305, 16.451], [-12.121, 5.309, 16.462], [-4.724, 1.345, 17.025], [-11.487, 1.334, 17.036], [-1.968, 4.516, 17.026], [-8.721, 4.488, 17.048], [-6.23, 3.332, 18.044], [-12.986, 3.329, 18.052], [-7.205, 0.168, 18.05], [-0.456, 0.183, 18.054], [-2.862, 2.345, 18.729], [-9.612, 2.325, 18.736], [-3.828, 5.514, 18.737], [-10.584, 5.506, 18.741], [-8.104, 4.321, 19.735], [-1.351, 4.338, 19.732], [-5.345, 1.188, 19.757], [-12.082, 1.182, 19.773], [-4.71, 3.54, 20.324], [-11.445, 3.534, 20.334], [-1.983, 0.373, 20.336], [-8.737, 0.353, 20.347], [-6.258, 5.527, 21.294], [-12.996, 5.523, 21.309], [-7.238, 2.349, 21.352], [-0.473, 2.363, 21.329], [-2.848, 4.522, 22.04], [-9.573, 4.498, 22.07], [-3.791, 1.413, 22.054], [-10.521, 1.406, 22.085]]}, "structure_relaxed_in_r2scan": {"lattice_angstrom": [[0.0, 6.324, 0.0], [-13.502, 0.0, 0.0], [-6.46, 3.003, 40.986]], "species": ["Ge", "Ge", "Ge", "Ge", "Ge", "Ge", "Ge", "Ge", "Hf", "Hf", "Hf", "Hf", "Hf", "Hf", "Hf", "Hf", "Te", "Te", "Se", "Te", "Cd", "Te", "Cd", "Cd", "Cd", "Cd", "Se", "Cd", "Se", "Se", "Te", "Te", "Te", "Cd", "Cd", "Cd", "Se", "Cd", "Se", "Cd", "Se", "Cd", "Cd", "Te", "Cd", "Te", "Cd", "Te", "Se", "Cd", "Se", "Cd", "Se", "Cd", "Cd", "Te", "Cd", "Te", "Cd", "Te", "Se", "Cd", "Se", "Cd", "Se", "Cd", "Cd", "Te", "Cd", "Te", "Cd", "Te", "Se", "Cd", "Se", "Cd", "Se", "Cd", "Cd", "Cd", "Te", "Te", "Cd", "Te", "Cd", "Se", "Se", "Se", "Hf", "Hf", "Hf", "Hf", "Hf", "Hf", "Hf", "Hf", "Ge", "Ge", "Ge", "Ge", "Ge", "Ge", "Ge", "Ge", "Hf", "Hf", "Hf", "Hf", "Hf", "Hf", "Hf", "Hf", "Ge", "Ge", "Ge", "Ge", "Ge", "Ge", "Ge", "Ge", "Hf", "Hf", "Hf", "Hf", "Hf", "Hf", "Hf", "Hf", "Ge", "Ge", "Ge", "Ge", "Ge", "Ge", "Ge", "Ge", "Hf", "Hf", "Hf", "Hf", "Hf", "Hf", "Hf", "Hf"], "cartesian_positions_angstrom": [[-12.409, 0.373, -17.985], [-5.651, 0.355, -17.978], [-8.365, 3.487, -17.876], [-1.581, 3.46, -17.854], [-11.79, 2.67, -17.397], [-5.015, 2.659, -17.389], [-8.96, 5.903, -17.239], [-2.199, 5.858, -17.168], [-6.438, 4.672, -16.43], [-13.161, 4.695, -16.43], [-7.464, 1.542, -16.227], [-0.676, 1.506, -16.158], [-10.096, 3.837, -15.769], [-3.244, 3.678, -15.723], [-10.91, 0.615, -15.691], [-4.225, 0.493, -15.645], [-5.659, 2.795, -14.327], [-12.373, 2.86, -14.16], [-9.07, 2.047, -14.156], [-6.684, 5.961, -13.974], [-13.46, 5.943, -13.772], [-2.271, 1.771, -13.664], [-9.714, 5.558, -13.344], [-3.619, 5.28, -13.237], [-6.659, 3.31, -11.597], [-11.485, 3.348, -11.286], [-0.068, 5.005, -11.208], [-2.068, 3.25, -11.12], [-9.064, 4.507, -11.014], [-4.369, 4.573, -10.825], [-6.768, 1.618, -9.209], [-11.255, 1.568, -9.108], [-2.211, 1.563, -8.912], [-8.966, 6.207, -8.976], [-13.48, 6.228, -8.811], [-4.534, -0.018, -8.836], [-8.99, 4.738, -6.738], [-11.197, 3.222, -6.801], [-4.548, 4.721, -6.691], [-6.78, 3.194, -6.841], [0.034, 4.676, -6.686], [-2.28, 3.317, -6.721], [-9.002, 6.213, -4.5], [-11.252, 1.58, -4.5], [-4.501, 6.213, -4.5], [-6.751, 1.58, -4.5], [0.0, 6.213, -4.5], [-2.25, 1.58, -4.5], [-9.002, 4.744, -2.25], [-11.252, 3.273, -2.25], [-4.501, 4.744, -2.25], [-6.751, 3.273, -2.25], [0.0, 4.744, -2.25], [-2.25, 3.273, -2.25], [-9.002, 6.213, 0.0], [-11.252, 1.58, 0.0], [-4.501, 6.213, 0.0], [-6.751, 1.58, 0.0], [0.0, 6.213, 0.0], [-2.25, 1.58, 0.0], [-9.002, 4.744, 2.25], [-11.252, 3.273, 2.25], [-4.501, 4.744, 2.25], [-6.751, 3.273, 2.25], [0.0, 4.744, 2.25], [-2.25, 3.273, 2.25], [-9.002, 6.213, 4.5], [-11.252, 1.58, 4.5], [-4.501, 6.213, 4.5], [-6.751, 1.58, 4.5], [0.0, 6.213, 4.5], [-2.25, 1.58, 4.5], [-9.028, 4.689, 6.604], [-11.365, 3.443, 6.616], [-4.527, 4.647, 6.75], [-6.758, 3.163, 6.869], [-0.105, 4.836, 6.716], [-2.288, 3.216, 6.822], [-9.496, 0.42, 8.24], [-13.302, 0.083, 8.878], [-6.78, 0.906, 8.92], [-2.453, 1.336, 9.115], [-4.222, 5.577, 9.342], [-11.425, 2.286, 9.194], [-4.728, 2.941, 9.959], [-1.2, 4.153, 10.169], [-7.947, 3.968, 10.147], [-10.75, 5.486, 10.326], [-0.404, 1.918, 11.376], [-6.202, 5.283, 11.59], [-7.094, 2.002, 11.625], [-12.935, 5.316, 11.697], [-10.654, 1.074, 12.26], [-2.863, 4.301, 12.219], [-3.863, 1.107, 12.227], [-9.557, 4.245, 12.27], [-12.104, 3.103, 13.051], [-8.129, 6.252, 13.139], [-1.409, -0.04, 13.125], [-5.292, 3.125, 13.154], [-1.938, 2.323, 13.712], [-8.728, 2.261, 13.798], [-4.698, 5.471, 13.838], [-11.418, 5.428, 13.899], [-6.205, 1.128, 14.765], [-12.955, 1.14, 14.754], [-7.207, 4.294, 14.764], [-0.466, 4.308, 14.757], [-2.824, 0.162, 15.487], [-9.548, 0.137, 15.525], [-3.826, 3.288, 15.478], [-10.606, 3.261, 15.49], [-8.059, 2.133, 16.462], [-1.313, 2.139, 16.445], [-5.342, 5.29, 16.465], [-12.104, 5.288, 16.475], [-4.705, 1.328, 17.082], [-11.458, 1.31, 17.087], [-1.971, 4.495, 17.071], [-8.73, 4.464, 17.084], [-6.201, 3.319, 18.067], [-12.954, 3.309, 18.062], [-7.229, 0.149, 18.068], [-0.472, 0.167, 18.068], [-2.822, 2.324, 18.759], [-9.574, 2.309, 18.775], [-3.845, 5.489, 18.773], [-10.597, 5.481, 18.78], [-8.08, 4.304, 19.754], [-1.324, 4.315, 19.748], [-5.35, 1.174, 19.757], [-12.09, 1.162, 19.777], [-4.692, 3.515, 20.371], [-11.44, 3.511, 20.377], [-1.986, 0.351, 20.384], [-8.73, 0.334, 20.394], [-6.218, 5.514, 21.308], [-12.969, 5.512, 21.33], [-7.246, 2.333, 21.376], [-0.489, 2.336, 21.359], [-2.806, 4.509, 22.06], [-9.543, 4.478, 22.09], [-3.838, 1.377, 22.075], [-10.56, 1.367, 22.091]]}}], "notes_on_the_results": {"notes": ["in cells 1, 2, 3 and 4 the two interfaces together are rich in the semiconductor's anions, as the search could choose among a face's endings and add atoms; a real contact with fewer to draw on could have another barrier", "at electron barriers under 0.14 eV the Fermi level is inside r²SCAN's own conduction band, whose electrons may hold the barrier up", "the search could add or remove atoms at the chemical potentials given, as if from a reservoir, and the interface energy includes what that gained; had the two crystals been their only source, with pure elements left over or the alloy's proportions shifted, the same cells would give 1.31 J/m², or less if those elements reacted in turn"]}, "run_times": ["structure search with the learned potential PET-MAD, 4 runs (95 to 144 atoms): 560 to 822 s each on 16 vCPUs (AMD EPYC).", "r²SCAN relaxation in our DFT code, 4 runs (95 to 144 atoms): 259 to 577 s each on 16 vCPUs (AMD EPYC, Intel Xeon).", "r²SCAN single point in our DFT code (141 atoms): 1,918 s on 16 vCPUs (Intel Xeon).", "r²SCAN single point in our DFT code, 3 runs (95 to 144 atoms): 244 to 460 s each on 16 vCPUs (AMD EPYC, Intel Xeon)."]}